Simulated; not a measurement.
{"formula": "PtSnS", "space_group": "Pca2_1", "property": "surface energy and band edges", "of": {"face": "(0 1 0)", "termination": "S, with Pt at 0.67 Å beneath it as cut"}, "method": {"name": "r²SCAN on a slab, with HSE06 for the band edges that are marked so", "program": "dft", "known_error": "In our tests on ten faces, ionisation energies were on average 0.4 eV off in HSE06 and 0.8 in r²SCAN, and up to 1.1 and 1.7 too low (MgO), and seven faces' affinities 0.3 and 0.4 eV off on average, and up to 0.9 and 1.2; the surface energy is untested."}, "notes": ["The band edges are the crystal's own, and leave out the face's states in the gap.", "The cut breaks 10.6 Pt–S (2.49 Å) bonds per nm², for the two new faces together.", "The slab is bare and stoichiometric. A learned potential (PET-OMat) chose its cut and starting positions, from which r²SCAN relaxed it, with its middle held. A reconstruction may have been missed.", "The values leave out spin–orbit coupling."], "caution": "Some of these results are doubtful; see the notes after them.", "values": {"surface_energy_J_per_m2": 0.63, "ionisation_energy_eV": 5.87, "electron_affinity_eV": 5.12, "ionisation_energy_hse06_eV": 6.05, "electron_affinity_hse06_eV": 5.03, "gap_at_face_eV": 0.61, "filled_surface_states_above_valence_top_eV": 0.14, "tensile_surface_stress_averaged_over_directions_N_per_m": 0.3, "outer_atoms_move_out_from_slab_middle_A": {"S": -0.06}}, "structure": {"cell": {"a": 6.165, "b": 6.174, "c": 6.144}, "sites": [["Pt", "4a", 0.0072, 0.2359, 0], ["Sn", "4a", 0.1163, 0.6334, 0.1131], ["S", "4a", 0.1196, 0.1277, 0.3787]], "relaxed_in": "r²SCAN", "starting_structure": "a calculated one from the Open Quantum Materials Database", "slab": {"atoms": 36, "thickness_A": 18.5, "surface_cell": {"a": 6.14, "b": 6.17, "gamma": 90.0}}}, "ground_state": {"method": "r²SCAN", "program": "dft", "energy_above_hull_meV_per_atom": 0, "magnetic_order": "none"}, "notes_on_the_results": {"notes": ["The surface stress isn't converged with thickness: a thinner slab gives 0.0 N/m.", "The remaining notes are on the crystal's structure and ground state.", "At its size, the gap in r²SCAN is typically 20 to 40% too narrow, by our tests, and can be under half the real one."]}, "run_times": {"this_property": ["The learned potential PET-OMat, first guess at the structure, which DFT may not use (12 atoms): 10 s on 4 vCPUs (Intel Xeon).", "The learned potential PET-OMat, screening and relaxations of candidate slabs, 3 runs (at most 128 atoms): from 44 s (1 face) to 2.8 min (12 faces) on 16 vCPUs (Intel Xeon), summing to 4.4 min.", "r²SCAN relaxation in a fixed cell, 9 runs (cell with vacuum): from 24 s (24 atoms, 16 k-points, 4 steps) to 4.3 min (72 atoms, 18 k-points, 7 steps) on 16 vCPUs (AMD EPYC), summing to 14 min.", "r²SCAN single point, 6 runs: from 22 s (12 atoms, 150 k-points) to 53 s (24 atoms, 25 k-points, cell with vacuum) on 4 vCPUs (AMD EPYC), summing to 3.4 min.", "r²SCAN single point, 10 runs: from 25 s (24 atoms, 25 k-points, cell with vacuum) to 3.5 min (72 atoms, 36 k-points, cell with vacuum) on 16 vCPUs (AMD EPYC), summing to 12 min.", "r²SCAN single point with band energies, 3 runs (cell with vacuum): from 59 s (36 atoms, 25 k-points, bands at 20 k-points) to 2.5 min (72 atoms, 15 k-points, bands at 14 k-points) on 16 vCPUs (AMD EPYC), summing to 4.6 min.", "r²SCAN single point with band energies, 2 runs (12 atoms, bands at 1 k-point): 15 s (54 k-points) and 20 s (5×5×5 k-mesh) on 4 vCPUs (AMD EPYC).", "HSE06 single point with band energies, 2 runs (12 atoms, 54 k-points): 39 s (bands at 1 k-point) and 58 s (bands at 5 k-points) on 16 vCPUs (AMD EPYC).", "HSE06 single point, 3 runs: from 67 s (12 atoms, 54 k-points) to 6.2 min (24 atoms, 9 k-points, cell with vacuum) on 16 vCPUs (AMD EPYC), summing to 11 min.", "HSE06 single point, 2 runs (48 atoms, cell with vacuum): 46 min (6 k-points) and 74 min (8 k-points) on 32 vCPUs (AMD EPYC).", "Together these used 77 vCPU-hours.", "These runs were for 4 cuts of its faces together."]}}